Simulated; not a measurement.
{"formula": "DyMoO4Cl", "space_group": "C2/m", "property": "point defect", "of": {"defect": "O vacancy", "site": ["O", "4i", 0.4584, 0, 0.2007]}, "method": {"name": "HSE06 supercell at one k-point, with the atoms held where r²SCAN left them after a search in PBEsol, and corrected for its size", "program": "VASP 6.6.1, with our DFT code for the band gap and the permittivities, and pydefect 0.10.1 for the correction", "known_error": "Seven anion vacancies' levels were 0.5 eV from measured ones on average."}, "notes": ["Only the nearest neighbours are listed, so longer bonds may be left out.", "In such a compound of Mo, HSE06's gap may be too wide as well as too narrow, and the levels' depths err with it.", "The remaining notes are on the crystal's structure and ground state.", "Dy is calculated as trivalent, with its 4f electrons held in the core, so their moment and levels are left out. Its PAW file is pslibrary's, regenerated with an added f projector that was set by agreement with VASP.", "The gap in r²SCAN is usually too narrow, but the 4f levels that are left out, above all Pr's and Tb's, can really lie inside a wide gap, and make the real one narrower still."], "caution": "Some of these results are doubtful; see the notes after them.", "values": {"host_band_gap_eV": 3.8, "stable_charges": [2, 1, 0], "further_charges_may_be_stable": true, "transition_levels": [{"charges": "+2/+1", "above_valence_band_eV": 2.23, "below_conduction_band_eV": 1.57}, {"charges": "+1/0", "above_valence_band_eV": 3.32, "below_conduction_band_eV": 0.48}]}, "structure": {"cell": {"a": 10.223, "b": 7.224, "c": 6.82, "beta": 107.25}, "sites": [["Dy", "4i", 0.2229, 0, 0.1105], ["Mo", "4i", 0.3625, 0, 0.7315], ["O", "4i", 0.2953, 0, 0.4654], ["O", "4i", 0.4584, 0, 0.2007], ["O", "8j", 0.1997, 0.3106, 0.1529], ["Cl", "4i", 0.0092, 0, 0.7636]], "relaxed_in": "r²SCAN", "starting_structure": "a calculated one from the Materials Project"}, "ground_state": {"method": "r²SCAN", "program": "our DFT code", "energy_above_hull_meV_per_atom": 0, "magnetic_order_without_4f_moments": "none"}, "notes_on_the_results": {"notes": ["Charges from +2 to 0 were calculated, in a supercell of 56 atoms whose images lie 9.9 Å apart. There, at one mean-value k-point, away from Γ, VASP relaxed eight defect structures with PBEsol, and then, with r²SCAN, the best at each charge that the defect held. A relaxation stops, often at its first step in the second functional, once it is predicted to gain under 4 meV more in the first or 8 meV in the second, and that gain is counted. One that runs out of steps may have up to 50 meV left. The size correction (after Kumagai and Oba) uses a static permittivity of 8.2 to 9.9 by axis. Of three sites it is on the one that is lowest at a charge of +2, by 0.12 and 0.76 eV in PBEsol. Its other charges were started only there, and on another site its levels may differ.", "VASP then ran HSE06 on three of the defect's structures and on the perfect cell, with the atoms held. Those are the states that were stable in r²SCAN or might become so, and the hybrid hasn't tested any other charge. The valence-band top is the perfect cell's highest level, moved by r²SCAN's step from its k-point to the true top, and the gap of 3.8 eV is HSE06's by our DFT code. The 4f electrons of Dy are held in the core, so any band edge, level or trapping that they would bring is left out.", "As the Fermi level rises through the gap, the defect's charge goes from +2 to +1, then 0. (+2/+1) lies 2.23 eV above the valence-band top and 1.57 eV below the conduction-band bottom. (+1/0) lies 3.32 eV above the valence-band top and 0.48 eV below the conduction-band bottom. No negative state was found to be stable in the gap.", "Counting from the valence-band top, the study from r²SCAN's energies, in the same gap, has (+2/+1) at 2.40 eV; (+1/0) at 3.15 eV.", "At a charge of +2, one Cl atom nearby moves 2.0 Å towards the site, and then has 1 Mo at 2.45 Å, 2 O at 2.88 Å and 1 Dy at 2.96 Å, while one other Cl atom moves 2.0 Å towards the site. At a charge of +1, with one unpaired electron and 82% of the atoms' spin on one Mo, one Cl atom nearby moves 1.9 Å towards the site, and then has 1 Mo at 2.45 Å, 2 O at 2.89 to 2.93 Å and 1 Dy at 2.97 Å, while one other Cl atom moves 1.9 Å towards the site. At a charge of 0, its nearest Mo (at first 1.75 Å away) moves about 0.1 Å outwards.", "No run was made at a negative charge, since the search stops where PBEsol shows no level of the defect's own for more electrons, so such a state isn't ruled out.", "The study in r²SCAN has these doubts, which the hybrid hasn't tested. With the Fermi level at the conduction-band bottom, Cl on O's site and a distant vacancy of Cl together cost 0.6 eV less, so there this vacancy may turn into such a pair."]}, "run_times": {"this_property": ["Our DFT code, r²SCAN single point (14 atoms, 48 k-points): 18 s on 4 vCPUs (Intel Xeon).", "Our DFT code, HSE06 single point with band energies (14 atoms, 48 k-points, bands at 5 k-points): 2.0 min on 16 vCPUs (Intel Xeon).", "Our DFT code, r²SCAN single point with band energies (14 atoms, 84 k-points, bands at 4 k-points): 22 s on 4 vCPUs (Intel Xeon).", "Our DFT code, r²SCAN DFPT Γ-point phonons, permittivity and Born charges with their ground state (14 atoms, 48 k-points): 9.4 min on 16 vCPUs (Intel Xeon).", "pydefect, finite-size charge corrections, 10 runs: 2 to 3 s each on 4 vCPUs, summing to 26 s.", "Its runs, timed or not, include those on the perfect crystal, and the semilocal search for the defect's structures."]}}